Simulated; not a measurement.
{"material": "Ta2CrB2", "space_group": "P4/mbm (127)", "method": "Plane-wave PAW DFT in our DFT code, on a perfect, fully ordered crystal, which may really be disordered, or stable only at another pressure or temperature. The main method, r²SCAN, relaxed it at 0 K within its space group, and searched its primitive cell for a lower electronic or magnetic state. Its Fermi surface is in r²SCAN, PBEsol, LAK (the meta-GGA of Lebeda, Aschebrock and Kümmel), HSE06 and r²SCAN with spin–orbit coupling, all from that structure and any moments, with no further search. Spin–orbit coupling is left out unless it's named. The interpolated bands were cut into sheets at a row of energies, for a thermal mean at 295 K, and Chambers's formula was summed over the electrons' semiclassical orbits on them, without magnetic breakdown. Except in any section on phonons, the scattering isn't calculated. Every state is assumed to have either the same mean free path λ or the same relaxation time, whose size then cancels from the weak-field Hall coefficient.", "definitions": "The Hall tensor R is that of E = (R B) × J, and is negative for electrons. Its mean is a third of its trace. The Hall density is 1/|eR|, from that mean, and counts the carriers only for a single round pocket. ρλ is the resistivity times an equal path, and its mean is that of the mean conductivity. The Hall mobility is the size of the mean R over the mean resistivity, so in an anisotropic metal it mixes directions. It's left out where the anisotropy is extreme, or puts it above the mobility for every choice of axes. The ballistic conductance is per area of the named plane. x lies along a, y in the plane of a and b, and z at right angles to both.", "tests": "Our tests, as shares of a Hall tensor's largest component (or of 0.5e-10 m³/C, if that is more), for assumed scattering: in the main method, finer meshes and sheets moved about 4,000 metals' tensors at 0 K by a median 0.3%, about one in 100 by over 10%, and the worst by 56%. Our own sum over the triangles stands in for the orbits where the usual sheets failed, where ρλ differs over tenfold between directions, or where the tensors at 0 and 295 K lie very far apart. In PBEsol, VASP with BoltzTraP2 repeated 131 cells of up to 8 atoms within a median 2.5% for equal paths and 5% for equal times, though a tenth were over about 20% off, and the worst 73%. The finer settings moved the mean transverse magnetoresistance at 100 T nm by a median 0.3% of itself and up to 20%, where it's over 0.001%. HSE06's k-mesh is twice as coarse as the others', and neither it nor the phonons' meshes were tested.", "lab_check": "Our Hall coefficients missed their lab check, which was fixed beforehand for equal paths. In 15 nonmagnetic compounds at room temperature, two of them silicides and none an aluminide, the main method's differed from the measured ones by a median 59%, with one sign wrong, and 5 of 14 elements' signs were wrong too. For equal times the compounds' differed by 57%, with no sign wrong. With the phonons' own scattering they differed by 39%, with no sign wrong, in the 14 that gave a value. Most of the measurements are of films or were read off figures, and three doubtful ones were left out. Other studies of three of our worst misses, which we looked for only afterwards, differ from those used by up to tenfold and lie nearer to ours, so these figures may overstate our errors up to twofold.", "doubts": ["Some of these results are doubtful; see the notes after them."], "with_the_phonons'_scattering": "Its phonons weren't calculated, so its stability is unchecked too.", "Hall_coefficient_at_295_K_for_assumed_scattering_1e-10_m3_C": {"r²SCAN": {"equal_mean_free_paths": {"field along a": 0.896, "field along c": -11.1, "mean": -3.09}, "equal_relaxation_times": {"field along a": -12.5, "field along c": -25.8, "mean": -16.9}}, "PBEsol": {"equal_mean_free_paths": {"field along a": 2.1, "field along c": -9.38, "mean": -1.72}, "equal_relaxation_times": {"field along a": -6.31, "field along c": -18.3, "mean": -10.3}}, "LAK": {"equal_mean_free_paths": {"field along a": -0.885, "field along c": -8.83, "mean": -3.53}, "equal_relaxation_times": {"field along a": -16.5, "field along c": -27.2, "mean": -20.1}}, "HSE06": {"equal_mean_free_paths": {"field along a": -5.16, "field along c": -7.82, "mean": -6.05}, "equal_relaxation_times": {"field along a": -21.8, "field along c": -23.6, "mean": -22.4}}, "r²SCAN with spin–orbit coupling": {"equal_mean_free_paths": {"field along a": -0.493, "field along c": -14.0, "mean": -5.0}, "equal_relaxation_times": {"field along a": -15.1, "field along c": -29.3, "mean": -19.9}}}, "its_mean_for_equal_paths": {"sign": "All 5 methods with a value have it negative, though they share that assumption.", "range_across_methods_1e-10_m3_C": 4.33, "as_percent_of_their_mean_size": 110.0}, "from_that_mean": {"r²SCAN": {"sign": "as of electrons", "Hall_density_1e22_per_cm3": 2.02, "Hall_density_per_atom": 0.228, "Hall_mobility_for_each_nm_of_path_cm2_V_s": 1.07}, "PBEsol": {"sign": "as of electrons", "Hall_density_1e22_per_cm3": 3.62, "Hall_density_per_atom": 0.408, "Hall_mobility_for_each_nm_of_path_cm2_V_s": 0.65}, "LAK": {"sign": "as of electrons", "Hall_density_1e22_per_cm3": 1.77, "Hall_density_per_atom": 0.199, "Hall_mobility_for_each_nm_of_path_cm2_V_s": 1.21}, "HSE06": {"sign": "as of electrons", "Hall_density_1e22_per_cm3": 1.03, "Hall_density_per_atom": 0.116, "Hall_mobility_for_each_nm_of_path_cm2_V_s": 1.95}, "r²SCAN with spin–orbit coupling": {"sign": "as of electrons", "Hall_density_1e22_per_cm3": 1.25, "Hall_density_per_atom": 0.141, "Hall_mobility_for_each_nm_of_path_cm2_V_s": 1.58}}, "by_band_in_r²SCAN_for_equal_paths": {"about": "The bands near the Fermi level, upwards in energy, but for those with next to no part. Two that a screw axis sticks together on a face of the zone count as one.", "bands": [{"percent_of_the_conductivity": 48.8, "part_of_the_mean_Hall_coefficient_1e-10_m3_C": 10.9}, {"percent_of_the_conductivity": 51.2, "part_of_the_mean_Hall_coefficient_1e-10_m3_C": -14.0}]}, "magnetoresistance": {"about": "The rise of the resistivity in a field, in % and to no finer than 0.001, for equal paths. It depends only on the field times the path. A mean is over fields and currents along x, y and z. These values have no lab check.", "transverse_mean": {"r²SCAN": {"100 T nm": 2.5, "1000 T nm": 76.0}, "PBEsol": {"100 T nm": 2.7, "1000 T nm": 79.0}, "LAK": {"100 T nm": 2.4, "1000 T nm": 74.0}, "HSE06": {"100 T nm": 1.8, "1000 T nm": 66.0}, "r²SCAN with spin–orbit coupling": {"100 T nm": 1.9, "1000 T nm": 74.0}}, "longitudinal_mean": {"r²SCAN": {"100 T nm": 1.1, "1000 T nm": 15.0}, "PBEsol": {"100 T nm": 1.2, "1000 T nm": 16.0}, "LAK": {"100 T nm": 1.1, "1000 T nm": 16.0}, "HSE06": {"100 T nm": 0.5, "1000 T nm": 9.7}, "r²SCAN with spin–orbit coupling": {"100 T nm": 0.61, "1000 T nm": 12.0}}, "in_r²SCAN_at_100_T_nm": {"field along x": {"current along x": 1.3, "current along y": 2.5, "current along z": 2.5}, "field along y": {"current along x": 2.5, "current along y": 1.3, "current along z": 2.5}, "field along z": {"current along x": 2.4, "current along y": 2.4, "current along z": 0.75}}}, "Fermi_surface": {"r²SCAN": {"rho_lambda_1e-16_ohm_m2": {"along a": 34.7, "along c": 21.5, "mean": 28.8}, "mean_speed_1e5_m_s": 3.58, "ballistic_conductance_1e15_S_m2": {"(001)": 0.301, "(100)": 0.216, "(110)": 0.225, "(101)": 0.294, "(111)": 0.289}}, "PBEsol": {"rho_lambda_1e-16_ohm_m2": {"along a": 33.4, "along c": 18.8, "mean": 26.5}, "mean_speed_1e5_m_s": 3.6, "ballistic_conductance_1e15_S_m2": {"(001)": 0.341, "(100)": 0.227, "(110)": 0.24, "(101)": 0.328, "(111)": 0.319}}, "LAK": {"rho_lambda_1e-16_ohm_m2": {"along a": 33.0, "along c": 23.9, "mean": 29.3}, "mean_speed_1e5_m_s": 3.57, "ballistic_conductance_1e15_S_m2": {"(001)": 0.279, "(100)": 0.228, "(110)": 0.231, "(101)": 0.278, "(111)": 0.275}}, "HSE06": {"rho_lambda_1e-16_ohm_m2": {"along a": 30.0, "along c": 33.6, "mean": 31.1}, "mean_speed_1e5_m_s": 4.28, "ballistic_conductance_1e15_S_m2": {"(001)": 0.217, "(100)": 0.244, "(110)": 0.241, "(101)": 0.233, "(111)": 0.24}}, "r²SCAN with spin–orbit coupling": {"rho_lambda_1e-16_ohm_m2": {"along a": 37.6, "along c": 23.9, "mean": 31.6}, "mean_speed_1e5_m_s": 3.4, "ballistic_conductance_1e15_S_m2": {"(001)": 0.27, "(100)": 0.198, "(110)": 0.204, "(101)": 0.267, "(111)": 0.262}}}, "at_0_K": {"Hall_coefficient_1e-10_m3_C": {"r²SCAN": {"equal_mean_free_paths": {"field along a": 1.49, "field along c": -12.7, "mean": -3.23}, "equal_relaxation_times": {"field along a": -11.6, "field along c": -29.0, "mean": -17.4}}}, "largest_change_of_a_component_with_finer_meshes_and_sheets_in_r²SCAN": {"equal_mean_free_paths": {"1e-10_m3_C": 0.012, "percent_of_the_largest_component": 0.1}, "equal_relaxation_times": {"1e-10_m3_C": 0.035, "percent_of_the_largest_component": 0.1}}}, "copper_calculated_likewise": {"Hall_coefficient_at_295_K_1e-10_m3_C": {"with_the_phonons'_scattering": {"r²SCAN": -0.399, "PBEsol": -0.389, "RPBE": -0.477}, "equal_mean_free_paths": {"r²SCAN": -0.357, "PBEsol": -0.358, "LAK": -0.35, "HSE06": -0.375}, "equal_relaxation_times": {"r²SCAN": -0.452, "PBEsol": -0.453, "LAK": -0.444, "HSE06": -0.472}}, "transverse_magnetoresistance_at_100_T_nm_percent": {"r²SCAN": 0.027, "PBEsol": 0.027, "LAK": 0.027, "HSE06": 0.028}}, "structure_in_r²SCAN": {"conventional_cell": {"lengths_A": [5.914, 5.914, 3.2239], "angles_deg": [90.0, 90.0, 90.0]}, "primitive_vectors_A": [[5.914, 0.0, 0.0], [0.0, 5.914, 0.0], [0.0, 0.0, 3.2239]], "fractional_sites": [["Ta", 0.1808, 0.6808, 0.0], ["Ta", 0.8192, 0.3192, 0.0], ["Ta", 0.3192, 0.1808, 0.0], ["Ta", 0.6808, 0.8192, 0.0], ["Cr", 0.0, 0.0, 0.5], ["Cr", 0.5, 0.5, 0.5], ["B", 0.389, 0.889, 0.5], ["B", 0.611, 0.111, 0.5], ["B", 0.111, 0.389, 0.5], ["B", 0.889, 0.611, 0.5]]}, "notes_on_the_results": {"doubts": ["For a field along at least one axis, the Hall coefficient's sign depends on the scattering.", "In r²SCAN its bands' parts of the mean Hall coefficient for equal paths nearly cancel, so unequal scattering could change even its sign."]}, "run_times": ["r²SCAN relaxation of the crystal, with a search for lower electronic states, in our DFT code (10 atoms): 395 s on 32 vCPUs (Intel Xeon).", "r²SCAN Fermi sheets at 295 K, with their orbits in a magnetic field, in our DFT code (10 atoms): 203 s on 16 vCPUs (Intel Xeon).", "r²SCAN Fermi sheets at 0 K, with their orbits in a magnetic field, in our DFT code, 2 runs (10 atoms): 28 to 78 s each on 16 vCPUs (Intel Xeon).", "PBEsol Fermi sheets at 295 K, with their orbits in a magnetic field, in our DFT code (10 atoms): 92 s on 16 vCPUs (AMD EPYC).", "LAK Fermi sheets at 295 K, with their orbits in a magnetic field, in our DFT code (10 atoms): 178 s on 16 vCPUs (AMD EPYC 9755).", "HSE06 Fermi sheets at 295 K, with their orbits in a magnetic field, in our DFT code (10 atoms): 82 s on 16 vCPUs (AMD EPYC 9R45).", "r²SCAN with spin–orbit coupling Fermi sheets at 295 K, with their orbits in a magnetic field, in our DFT code (10 atoms): 119 s on 16 vCPUs (AMD EPYC 9R45)."]}